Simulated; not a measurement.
{"formula": "C10H12AgN5O3", "space_group": "C2/c", "property": "refractive index and optical absorption", "method": {"name": "r²SCAN+rVV10 by independent particles, moved to HSE06's gap, without excitons, local fields, phonons or spin–orbit coupling", "program": "dft", "known_error": "In our tests on three crystals of molecules or rare-gas atoms the refractive index was 6 to 9% too high, partly because their relaxed cells are denser than the measured ones."}, "notes": ["Local fields, which are strong in a molecule or a molecular ion, would lower the index most along its bonds, and can halve the birefringence, though they hardly changed a carbonate's.", "The onsets rest on HSE06's gap, which is too narrow in such crystals, and leave out excitons, which lower a real edge and so take back much of that error, or reverse it. In our two tests, that gap lay 0.3 and 0.4 eV above the measured edge of absorption.", "Coordinates of k are in the reciprocal axes of the conventional cell.", "The remaining notes are on the crystal's structure and ground state.", "r²SCAN+rVV10 puts Cu's and Ag's filled d levels too high, so such a compound's gap is typically 0.6 to 1.1 eV too narrow, and can close."], "values": {"refractive_index_at_long_wavelengths": 1.78, "electronic_permittivity": 3.16, "refractive_index_at_589_nm": 1.83, "refractive_index_at_589_nm_by_polarisation": {"at 13° from a": 1.69, "along b": 1.75, "at 17° from c": 2.02}, "birefringence_at_long_wavelengths": 0.298, "birefringence_at_589_nm": 0.335, "abbe_number": 21, "onset_of_direct_absorption_at_1_per_μm_eV": 3.97, "onset_above_band_gap_eV": 0.0, "onset_of_direct_absorption_at_10_per_μm_eV": 4.01, "direct_absorption_at_589_nm_per_μm": 0, "efficiency_of_an_ideal_solar_cell_0.5_μm_thick_by_direct_absorption_percent": 0.0}, "structure": {"cell": {"a": 6.959, "b": 11.959, "c": 14.774, "beta": 94.24}, "sites": [["Ag", "4e", 0, 0.1073, 0.25], ["C", "8f", 0.0007, 0.1951, 0.4408], ["C", "8f", 0.0299, 0.2021, 0.5335], ["C", "8f", 0.1548, 0.1257, 0.5806], ["C", "8f", 0.2054, 0.0451, 0.435], ["C", "8f", 0.2441, 0.0456, 0.5276], ["O", "4e", 0, 0.509, 0.25], ["O", "8f", 0.1298, 0.3334, 0.7954], ["N", "4e", 0, 0.6143, 0.25], ["N", "8f", 0.0851, 0.1181, 0.3902], ["N", "8f", 0.1856, 0.1269, 0.6716], ["H", "8f", 0.0422, 0.2661, 0.9298], ["H", "8f", 0.0957, 0.2531, 0.0961], ["H", "8f", 0.1417, 0.1928, 0.7077], ["H", "8f", 0.1599, 0.4837, 0.9402], ["H", "8f", 0.211, 0.4239, 0.2988], ["H", "8f", 0.2281, 0.4835, 0.1066]], "relaxed_in": "r²SCAN+rVV10", "starting_structure": "a measured one from the Crystallography Open Database"}, "ground_state": {"method": "r²SCAN+rVV10", "program": "dft", "energy_above_hull_meV_per_atom": 309, "magnetic_order": "none"}, "notes_on_the_results": {"notes": ["Every transition is moved up by 1.03 eV, which makes the least direct gap 3.97 eV, as in HSE06. That is also its band gap.", "The transition across r²SCAN+rVV10's least direct gap, at a point near k = (0, 0.67, 0), is weak: its Kane energy 2|p|²/m is 0.26 eV, as a mean over polarisations. The first transition at that point whose mean Kane energy is 1 eV or more lies 1.19 eV higher. But absorption is strong just above that gap, so the transition across the least direct gap doesn't describe the edge.", "The polarisations' onsets lie close together: their spread, from where one reaches 1 per μm to where all do, is 0.07 eV.", "Up to 11 eV, the mean ε₂, smoothed by 0.1 eV, has 5 peaks, of which the lowest in energy and the most prominent are 0.71 at 4.1 eV, 4.6 at 5.2 eV, 6.9 at 6.7 eV and 2.2 at 8.9 eV.", "The remaining notes are on the crystal's structure and ground state.", "Its volume ends 7% smaller than in the measured structure from which it began. The calculation leaves out thermal and zero-point expansion."]}, "run_times": {"this_property": ["HSE06 single point with band energies (62 atoms, 24 k-points, bands at 4 k-points): 1.9 min on 32 vCPUs (Intel Xeon).", "r²SCAN+rVV10 single point with independent-particle optics (62 atoms, 32 k-points, 16-point k-mesh for the optics, 263 bands, k·p interpolation between the k-points): 1.9 min on 16 vCPUs (Intel Xeon).", "r²SCAN+rVV10 single point with independent-particle optics (62 atoms, 32 k-points, 1 k-point for the optics, 87 empty bands): 30 s on 16 vCPUs (Intel Xeon).", "Together these used 98 vCPU-minutes."]}}